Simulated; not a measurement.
{"material": "monolayer MoSSe (S side down) on Cr(110)", "family": "contacts to monolayer semiconductors", "design": {"channel": "S-down-MoSSe", "contact": "Cr", "face": null}, "system": "monolayer MoSSe (S side down) on Cr(110)", "channel": "MoSSe (S side down)", "contact": "Cr", "contact_structure": "bcc", "contact_face": "(110)", "method": "One unstrained sheet on a slab of the contact, relaxed in r²SCAN+rVV10 by our DFT code, with 0.1 eV of Gaussian smearing, from a structure that the learned potential PET-MAD had chosen and relaxed. The free sheet's HSE06 band edges, with spin–orbit shifts from r²SCAN in VASP, are placed by the electrostatic potential at the sheet's innermost atoms. The values are the cells' weighted mean.", "check_against_measurements": {"summary": "Against published spectra of 18 monolayers on clean conductors (such as those of Bruix et al.), hole barriers were 0.20 eV off (root mean square, and 0.64 at worst), and the change from one channel to another 0.13 eV off, while three monolayer transistors' electron barriers (Xing et al. and Liu et al.) were 0.16 to 0.63 eV under the calculated ones. The change from one contact to another is much less sure: in those spectra it was 0.23 eV off, no better than predicting no change (0.20), and in devices, mostly of thicker flakes that were calculated as one sheet, it was 0.34 eV off against 0.42, a gain that rests on one laboratory's series, with only 5 of 14 large calculated changes measured at half their size or more. One more measured contact gave no result, as its relaxation didn't settle. A later comparison, with one spectrum each of MoSSe, WSSe, PtTe₂, phosphorene, arsenene and PbI₂ (such as that of Sakano et al.), was worse: their hole barriers were 0.38 eV off (0.73 for phosphorene), and a change of channel 0.41 eV, against 0.73 for predicting none. Beyond those, only the dichalcogenides of Mo and W, PtSe₂, InSe and GaSe were compared. The other properties, the metallic compounds and most of the other contacts weren't.", "properties": {"electron barrier": {"bar": "missed, with an error of 0.23 eV in a change of contact in spectra, against 0.20 for predicting no change, though it met the bar in devices and, over all the spectra, for a change of channel", "least_change_taken_as_resolved": "0.45 eV"}, "hole barrier": {"bar": "missed, with an error of 0.23 eV in a change of contact in spectra, against 0.20 for predicting no change, though it met the bar in devices and, over all the spectra, for a change of channel", "least_change_taken_as_resolved": "0.45 eV"}}, "failed": {"a barrier's change between two contacts, against spectra": "an error in a change of 0.23 eV, against a bar of 0.40 and 0.20 for predicting no change, though it beat that against devices"}}, "limits": "This is an ideal, clean and static contact to an undoped sheet, unlike a metal that is evaporated straight onto one. The free sheet's edges are moved rigidly, which leaves out the contact's screening of the gap and the mixing of their states. Barriers read from transistors can be far lower. Only pure Fe, Co and Ni have spin, and no charge density wave is looked for, though a contact's free top layer can relax into one. The sheet can shift one thin slab's work function by up to about 0.3 eV.", "notes": ["its edges are moved with the potential at its middle, so once carriers enter a band that lies on one side, the barriers can be off by about 0.3 eV"], "caution": "Some of these results are doubtful; see the notes after them.", "definitions": "The electron barrier is the sheet's conduction edge less the Fermi level, and the hole barrier the Fermi level less its valence edge. The spacing is between the two facing planes of atoms. The work of separation parts the two without letting either relax.", "free_sheet": {"structure": "Janus 2H", "lattice_A": [3.237, 3.237], "ionisation_energy_eV": 6.376, "electron_affinity_eV": 4.429}, "values": {"electron_barrier_eV": 0.74, "hole_barrier_eV": 1.207, "work_function_of_slab_underside_eV": 4.971, "vacuum_level_change_on_adding_sheet_eV": -0.703, "rigid_work_of_separation_J_per_m2": 2.103, "spacing_between_outer_planes_A": 2.05}, "cells": [{"contact_thickness": "5 planes", "contact_strains": [0.0134, -0.007], "area_A2": 45.36, "weight": 0.5, "values": {"electron_barrier_eV": 0.745, "hole_barrier_eV": 1.203, "work_function_of_slab_underside_eV": 4.955, "vacuum_level_change_on_adding_sheet_eV": -0.685, "rigid_work_of_separation_J_per_m2": 2.115, "spacing_between_outer_planes_A": 2.046}, "largest_force_eV_per_A": 0.039, "structure_from_learned_potential": {"cell_A": [[0.0, 5.606, 0.0], [-8.092, -2.803, 0.0], [0.0, 0.0, 27.187]], "symbols": ["Mo", "S", "Se", "Mo", "S", "Se", "Mo", "S", "Se", "Mo", "S", "Se", "Mo", "S", "Se", "Cr", "Cr", "Cr", "Cr", "Cr", "Cr", "Cr", "Cr", "Cr", "Cr", "Cr", "Cr", "Cr", "Cr", "Cr", "Cr", "Cr", "Cr", "Cr", "Cr", "Cr", "Cr", "Cr", "Cr", "Cr", "Cr", "Cr", "Cr", "Cr", "Cr", "Cr", "Cr", "Cr", "Cr", "Cr", "Cr", "Cr", "Cr", "Cr", "Cr"], "positions_A": [[-6.808, 3.847, 18.489], [-6.851, 5.686, 16.796], [-6.854, 5.684, 20.187], [-3.629, 3.772, 18.495], [-3.648, 5.673, 16.994], [-3.614, 5.694, 20.123], [-5.279, 6.644, 18.494], [-5.232, 8.483, 16.81], [-5.239, 8.488, 20.186], [-0.374, 3.762, 18.489], [-0.352, 5.673, 16.999], [-0.383, 5.692, 20.112], [-2.005, 6.685, 18.458], [-2.0, 8.549, 16.741], [-1.999, 8.491, 20.176], [-6.074, -1.397, 14.918], [-4.008, -0.004, 14.8], [-6.06, 1.406, 14.903], [-0.033, 0.001, 14.802], [-2.022, 1.365, 14.952], [-4.038, 2.806, 14.813], [-0.01, 2.812, 14.82], [-2.023, 4.18, 14.784], [-6.069, 2.803, 12.909], [-4.046, -1.402, 12.909], [-6.069, 0.0, 12.909], [-8.092, 1.402, 12.909], [-2.023, 0.0, 12.909], [-4.046, 1.402, 12.909], [0.0, 1.402, 12.909], [-2.023, 2.803, 12.909], [-6.069, 1.402, 10.887], [-4.046, 2.803, 10.887], [-6.069, -1.402, 10.887], [-8.092, 0.0, 10.887], [-2.023, 4.204, 10.887], [-4.046, 0.0, 10.887], [-8.092, 2.803, 10.887], [-2.023, 1.402, 10.887], [-6.069, 0.0, 8.892], [-4.046, 1.402, 8.892], [-6.069, 2.803, 8.892], [-8.092, -1.402, 8.892], [-2.023, 2.803, 8.892], [-4.046, 4.204, 8.892], [-8.092, 1.402, 8.892], [-2.023, 0.0, 8.892], [-6.069, -1.402, 7.0], [-4.046, 0.0, 7.0], [-6.069, 1.402, 7.0], [-8.092, -2.803, 7.0], [-2.023, 1.402, 7.0], [-4.046, 2.803, 7.0], [-8.092, 0.0, 7.0], [-2.023, 4.204, 7.0]]}, "structure_after_dft": {"cell_A": [[0.0, 5.606, 0.0], [-8.092, -2.803, 0.0], [0.0, 0.0, 27.187]], "symbols": ["Mo", "S", "Se", "Mo", "S", "Se", "Mo", "S", "Se", "Mo", "S", "Se", "Mo", "S", "Se", "Cr", "Cr", "Cr", "Cr", "Cr", "Cr", "Cr", "Cr", "Cr", "Cr", "Cr", "Cr", "Cr", "Cr", "Cr", "Cr", "Cr", "Cr", "Cr", "Cr", "Cr", "Cr", "Cr", "Cr", "Cr", "Cr", "Cr", "Cr", "Cr", "Cr", "Cr", "Cr", "Cr", "Cr", "Cr", "Cr", "Cr", "Cr", "Cr", "Cr"], "positions_A": [[-6.869, 3.891, 18.44], [-6.942, 5.754, 16.829], [-6.866, 5.748, 20.14], [-3.642, 3.881, 18.504], [-3.664, 5.718, 16.951], [-3.636, 5.784, 20.128], [-5.277, 6.695, 18.44], [-5.202, 8.559, 16.828], [-5.279, 8.552, 20.14], [-0.41, 3.882, 18.503], [-0.391, 5.719, 16.95], [-0.419, 5.784, 20.128], [-2.027, 6.72, 18.403], [-2.026, 8.646, 16.774], [-2.026, 8.541, 20.156], [-6.082, -1.436, 14.853], [-4.02, 0.012, 14.769], [-6.055, 1.365, 14.853], [-0.029, 0.012, 14.767], [-2.023, 1.368, 14.91], [-4.064, 2.823, 14.815], [0.016, 2.824, 14.817], [-2.023, 4.126, 14.781], [-6.069, 2.803, 12.882], [-4.046, -1.402, 12.882], [-6.069, 0.0, 12.882], [-8.092, 1.402, 12.882], [-2.023, 0.0, 12.882], [-4.046, 1.402, 12.882], [0.0, 1.402, 12.882], [-2.023, 2.803, 12.882], [-6.069, 1.402, 10.899], [-4.046, 2.803, 10.899], [-6.069, -1.402, 10.899], [-8.092, 0.0, 10.899], [-2.023, 4.204, 10.899], [-4.046, 0.0, 10.899], [-8.092, 2.803, 10.899], [-2.023, 1.402, 10.899], [-6.069, 0.0, 8.891], [-4.046, 1.402, 8.891], [-6.069, 2.803, 8.891], [-8.092, -1.402, 8.891], [-2.023, 2.803, 8.891], [-4.046, 4.204, 8.891], [-8.092, 1.402, 8.891], [-2.023, 0.0, 8.891], [-6.069, -1.402, 6.998], [-4.046, 0.0, 6.998], [-6.069, 1.402, 6.998], [-8.092, -2.803, 6.998], [-2.023, 1.402, 6.998], [-4.046, 2.803, 6.998], [-8.092, 0.0, 6.998], [-2.023, 4.204, 6.998]]}}, {"contact_thickness": "6 planes", "contact_strains": [0.0134, -0.007], "area_A2": 45.36, "weight": 0.5, "values": {"electron_barrier_eV": 0.736, "hole_barrier_eV": 1.211, "work_function_of_slab_underside_eV": 4.987, "vacuum_level_change_on_adding_sheet_eV": -0.72, "rigid_work_of_separation_J_per_m2": 2.092, "spacing_between_outer_planes_A": 2.053}, "largest_force_eV_per_A": 0.033, "structure_from_learned_potential": {"cell_A": [[0.0, 5.606, 0.0], [-8.092, -2.803, 0.0], [0.0, 0.0, 29.188]], "symbols": ["Mo", "S", "Se", "Mo", "S", "Se", "Mo", "S", "Se", "Mo", "S", "Se", "Mo", "S", "Se", "Cr", "Cr", "Cr", "Cr", "Cr", "Cr", "Cr", "Cr", "Cr", "Cr", "Cr", "Cr", "Cr", "Cr", "Cr", "Cr", "Cr", "Cr", "Cr", "Cr", "Cr", "Cr", "Cr", "Cr", "Cr", "Cr", "Cr", "Cr", "Cr", "Cr", "Cr", "Cr", "Cr", "Cr", "Cr", "Cr", "Cr", "Cr", "Cr", "Cr", "Cr", "Cr", "Cr", "Cr", "Cr", "Cr", "Cr", "Cr"], "positions_A": [[-6.762, 3.857, 20.486], [-6.807, 5.698, 18.79], [-6.811, 5.689, 22.188], [-3.584, 3.787, 20.499], [-3.609, 5.68, 18.986], [-3.571, 5.704, 22.132], [-5.233, 6.647, 20.498], [-5.182, 8.487, 18.823], [-5.197, 8.497, 22.186], [-0.331, 3.764, 20.488], [-0.311, 5.679, 19.004], [-0.339, 5.698, 22.106], [-1.969, 6.691, 20.457], [-1.958, 8.556, 18.745], [-1.956, 8.497, 22.177], [-6.072, -1.401, 16.93], [-4.006, -0.006, 16.798], [-6.06, 1.402, 16.888], [-0.029, 0.004, 16.803], [-2.022, 1.362, 16.961], [-4.042, 2.802, 16.808], [-0.01, 2.816, 16.826], [-2.024, 4.176, 16.784], [-6.069, 2.803, 14.912], [-4.046, -1.402, 14.912], [-6.069, 0.0, 14.912], [-8.092, 1.402, 14.912], [-2.023, 0.0, 14.912], [-4.046, 1.402, 14.912], [0.0, 1.402, 14.912], [-2.023, 2.803, 14.912], [-6.069, 1.402, 12.891], [-4.046, 2.803, 12.891], [-6.069, -1.402, 12.891], [-8.092, 0.0, 12.891], [-2.023, 4.204, 12.891], [-4.046, 0.0, 12.891], [-8.092, 2.803, 12.891], [-2.023, 1.402, 12.891], [-6.069, 0.0, 10.889], [-4.046, 1.402, 10.889], [-6.069, 2.803, 10.889], [-8.092, -1.402, 10.889], [-2.023, 2.803, 10.889], [-4.046, 4.204, 10.889], [-8.092, 1.402, 10.889], [-2.023, 0.0, 10.889], [-6.069, -1.402, 8.89], [-4.046, 0.0, 8.89], [-6.069, 1.402, 8.89], [-8.092, -2.803, 8.89], [-2.023, 1.402, 8.89], [-4.046, 2.803, 8.89], [-8.092, 0.0, 8.89], [-2.023, 4.204, 8.89], [-6.069, 2.803, 7.0], [-4.046, -1.402, 7.0], [-6.069, 0.0, 7.0], [-8.092, 1.402, 7.0], [-2.023, 0.0, 7.0], [-4.046, 1.402, 7.0], [-8.092, -1.402, 7.0], [-2.023, 2.803, 7.0]]}, "structure_after_dft": {"cell_A": [[0.0, 5.606, 0.0], [-8.092, -2.803, 0.0], [0.0, 0.0, 29.188]], "symbols": ["Mo", "S", "Se", "Mo", "S", "Se", "Mo", "S", "Se", "Mo", "S", "Se", "Mo", "S", "Se", "Cr", "Cr", "Cr", "Cr", "Cr", "Cr", "Cr", "Cr", "Cr", "Cr", "Cr", "Cr", "Cr", "Cr", "Cr", "Cr", "Cr", "Cr", "Cr", "Cr", "Cr", "Cr", "Cr", "Cr", "Cr", "Cr", "Cr", "Cr", "Cr", "Cr", "Cr", "Cr", "Cr", "Cr", "Cr", "Cr", "Cr", "Cr", "Cr", "Cr", "Cr", "Cr", "Cr", "Cr", "Cr", "Cr", "Cr", "Cr"], "positions_A": [[-6.806, 3.895, 20.443], [-6.886, 5.76, 18.821], [-6.81, 5.749, 22.147], [-3.588, 3.886, 20.511], [-3.61, 5.726, 18.952], [-3.579, 5.788, 22.136], [-5.22, 6.699, 20.452], [-5.148, 8.56, 18.838], [-5.222, 8.556, 22.149], [-0.353, 3.88, 20.508], [-0.336, 5.722, 18.963], [-0.36, 5.785, 22.13], [-1.974, 6.727, 20.412], [-1.968, 8.648, 18.788], [-1.971, 8.547, 22.164], [-6.083, -1.426, 16.857], [-4.01, 0.013, 16.771], [-6.05, 1.37, 16.849], [-0.034, 0.015, 16.768], [-2.019, 1.376, 16.89], [-4.068, 2.823, 16.81], [0.017, 2.824, 16.819], [-2.024, 4.124, 16.788], [-6.069, 2.803, 14.875], [-4.046, -1.402, 14.875], [-6.069, 0.0, 14.875], [-8.092, 1.402, 14.875], [-2.023, 0.0, 14.875], [-4.046, 1.402, 14.875], [0.0, 1.402, 14.875], [-2.023, 2.803, 14.875], [-6.069, 1.402, 12.885], [-4.046, 2.803, 12.885], [-6.069, -1.402, 12.885], [-8.092, 0.0, 12.885], [-2.023, 4.204, 12.885], [-4.046, 0.0, 12.885], [-8.092, 2.803, 12.885], [-2.023, 1.402, 12.885], [-6.069, 0.0, 10.895], [-4.046, 1.402, 10.895], [-6.069, 2.803, 10.895], [-8.092, -1.402, 10.895], [-2.023, 2.803, 10.895], [-4.046, 4.204, 10.895], [-8.092, 1.402, 10.895], [-2.023, 0.0, 10.895], [-6.069, -1.402, 8.891], [-4.046, 0.0, 8.891], [-6.069, 1.402, 8.891], [-8.092, -2.803, 8.891], [-2.023, 1.402, 8.891], [-4.046, 2.803, 8.891], [-8.092, 0.0, 8.891], [-2.023, 4.204, 8.891], [-6.069, 2.803, 6.992], [-4.046, -1.402, 6.992], [-6.069, 0.0, 6.992], [-8.092, 1.402, 6.992], [-2.023, 0.0, 6.992], [-4.046, 1.402, 6.992], [-8.092, -1.402, 6.992], [-2.023, 2.803, 6.992]]}}], "notes_on_the_results": {"notes": ["the sheet is polar, so its ionisation energy and affinity are those of the side that faces the contact; on the free sheet's far side the vacuum level differs from that side's by −0.74 eV, in r²SCAN", "the sheet is bound by over 2 J/m², so mixed states probably fill its gap, and the barriers only say where the free sheet's edges would lie"]}, "run_times": ["starting structure from the learned potential PET-MAD, 2 runs (55 to 63 atoms): 57 to 59 s each on 16 vCPUs (AMD EPYC, Intel Xeon).", "r²SCAN+rVV10 relaxation in our DFT code, 2 runs (55 to 63 atoms): 436 to 571 s each on 16 vCPUs (AMD EPYC, Intel Xeon).", "r²SCAN+rVV10 single point in our DFT code, 2 runs (55 to 63 atoms): 225 to 252 s each on 16 vCPUs (AMD EPYC, Intel Xeon).", "r²SCAN+rVV10 single points on the whole and its two parts in our DFT code, 2 runs (55 to 63 atoms): 138 to 244 s each on 16 vCPUs (AMD EPYC, Intel Xeon)."]}